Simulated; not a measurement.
{"formula": "Ca2Ru3O8", "space_group": "C2/m", "property": "lattice thermal conductivity", "of": {"temperature_K": 600}, "method": {"name": "the phonons' Boltzmann equation with three-phonon, four-phonon and isotope scattering but none by spins, and wave-like tunnelling between branches, on forces from r²SCAN", "program": "The DFT code, phono3py 4.13 and FourPhonon 1.3, with our own scripts for the force constants", "known_error": "Our test against measurement left out runs that failed such a check."}, "notes": ["The crystal is taken as perfectly ordered, and any mixing of its elements on one kind of site, as in a solid solution, would usually lower the conductivity, and greatly if their masses differ widely.", "An element's sites are numbered in the order in which the structure lists them.", "Wavevectors q are in the reciprocal axes of the conventional cell.", "The remaining notes are on the crystal's structure and ground state.", "r²SCAN can choose the wrong magnetic order, or give one to a crystal that really has none."], "caution": "Some of these results are doubtful; see the notes after them.", "values": {"conductivity_W_per_m_K": null}, "structure": {"cell": {"a": 11.111, "b": 6.291, "c": 5.068, "beta": 110.21}, "sites": [["Ca", "4i", 0.2776, 0, 0.8402], ["Ru", "2a", 0, 0, 0], ["Ru", "4h", 0, 0.258, 0.5], ["O", "4i", 0.0982, 0, 0.4168], ["O", "4i", 0.4014, 0, 0.5588], ["O", "8j", 0.1086, 0.2183, 0.9]], "relaxed_in": "r²SCAN", "starting_structure": "a calculated one from the Open Quantum Materials Database"}, "ground_state": {"method": "r²SCAN", "program": "dft", "energy_above_hull_meV_per_atom": 35, "magnetic_order": "antiferromagnetic"}, "notes_on_the_results": {"notes": ["The conductivity isn't settled, since the fitted force constants miss the cubic forces by 27.9%, where the limit is 25%. That is a failure of the fit, which in a magnet or a metal can come of the electrons changing their state as the atoms move.", "The solution itself came to 3.39 W/(m K), as a mean over directions. That and the figures below may be far off, and count as no values. The force constants were fitted to the forces in 54 randomly displaced supercells, with Born charges found by perturbation theory with PBEsol+U, on the crystal as relaxed in that, with a U of 3.5 eV on Ru.", "By direction, the solution came to 2.52 W/(m K) along a, 4.72 along b and 2.96 along c.", "The forces are those of the antiferromagnetic state that was calculated, at 0 K. Its spins then have less symmetry than the crystal, so the fit averages the force constants over their domains, and misses the harmonic forces by 2.3%. Heat that the spins carry is left out, and so is their scattering of phonons. That scattering would lower the lattice's part, above all where the spins are disordered. In our test at 300 K, MnF₂, MnO and MnTe, and NiO and Fe₂O₃ with a U, came out at 0.7 to 1.4 times their measured conductivities, but Cr₂O₃ at 3.4 times.", "The heat capacity is 3.02 MJ/(m³ K). In displacements as large as classical thermal motion's, the cubic forces are 26% of the harmonic ones. The strongest bonds set that figure, which says little of a loosely held atom. Over all the modes, most of which carry little heat, the phonons' widths are on average 3.4% of their frequencies. Four-phonon collisions make 11% of the scattering of those that carry the heat.", "Half of the heat is carried by phonons below 72 cm⁻¹, and nine tenths below 222, in a spectrum that reaches 662. Half is carried by free paths of over 11 nm, in modes that hold 1.3% of the heat capacity. Half is carried by phonons that are faster than 3.0 km/s, and half by those that live longer than 3.0 ps. These medians follow whichever modes still carry the heat, so more scattering can raise them.", "By frequency, in steps of 50 cm⁻¹ from zero, the shares of the heat are 26, 39, 14, 8, 5, 2 and 1%, with 5% above 350. By branch, counted from the lowest at each wavevector, the first 6 carry 18, 28, 27, 4, 3 and 2%, and the other 33 together 18%.", "These are the 8 modes with the largest shares of the heat on this mesh of 630 wavevectors, each with its number of equivalent wavevectors, its frequency, speed and lifetime, and their joint share: branch 3 at q = (1/5, 0, 0), ×2, 36 cm⁻¹, 5.6 km/s, 30 ps, 3.9%; branch 3 at q = (0, 1/7, 0), ×2, 55 cm⁻¹, 7.1 km/s, 8.9 ps, 2.4%; branch 3 at q = (1/5, 1/7, 0), ×4, 63 cm⁻¹, 6.5 km/s, 6.7 ps, 2.4%; branch 2 at q = (1/5, 1/7, 0), ×4, 33 cm⁻¹, 3.4 km/s, 19 ps, 1.8%; branch 3 at q = (0, 1/7, 1/9), ×4, 68 cm⁻¹, 6.4 km/s, 4.7 ps, 1.7%; branch 3 at q = (1/5, 1/7, −1/9), ×4, 66 cm⁻¹, 6.0 km/s, 5.0 ps, 1.5%; branch 2 at q = (0, 1/7, 0), ×2, 25 cm⁻¹, 3.3 km/s, 25 ps, 1.5%; branch 3 at q = (1/5, 0, −1/9), ×2, 49 cm⁻¹, 5.8 km/s, 8.3 ps, 1.4%. The modes nearest Γ also stand for the longer waves that the mesh misses, so their shares, and those of the lowest frequencies, depend on the mesh.", "It would be 13% higher without four-phonon scattering, 1% higher with one isotope of each element, and the same by relaxation times, which treat every collision as resisting the flow. Tunnelling between modes gives 14% of it, or 0.47 W/(m K), which is left out of the shares of the heat above. Our own correction for the longest sound waves, which phono3py's mesh samples poorly, gives 10% of the conductivity. In grains of 100 nm, whose walls scatter every phonon, it is 2.88 W/(m K), or 85% as much. Of the heat in those grains, tunnelling aside, half is carried below 83 cm⁻¹ and nine tenths below 241, and the lowest three branches carry 67%. With the bulk crystal's tunnelling, the conductivity within such a grain is 2.04 W/(m K) along a, 4.12 along b and 2.54 along c. Tunnelling isn't calculated again for the mean values without four-phonon scattering, with one isotope of each element and in grains, but is held at 0.47 W/(m K).", "By the fitted force constants, the lowest optical mode at Γ is 136 cm⁻¹, with 73% of its kinetic energy on Ru (73% on Ru2), 15% on O (15% on O3) and 12% on Ca; and the lowest mode of the waves that double the cell, at the zone-boundary point q = (1, 0, 0), is 52 cm⁻¹, moving the atoms mostly along b, with 72% of its kinetic energy on Ru (59% on Ru2 and 14% on Ru1) and 27% on O.", "A separate calculation of its harmonic spectrum, by frozen waves, found no imaginary mode at its own wavevectors.", "The remaining notes are on the crystal's structure and ground state.", "The crystal's relaxation began in space group P1 with 13 atoms in the primitive cell, and ended within 0.03 Å of the higher symmetry of space group C2/m.", "Without a U, the gap in r²SCAN of a compound with moments on an open d shell can be several times too narrow.", "The ground state leaves out spin–orbit coupling, which is strong on Ru, and can change or remove the moments, and with them the order and any gap."]}, "run_times": {"this_property": ["Drawing of randomly displaced supercells: 2 s on 4 vCPUs (AMD EPYC).", "r²SCAN single point, 56 runs (spin-polarised): from 80 s (78 atoms, 16 k-points) to 13 min (130 atoms, 24 k-points) on 16 vCPUs (AMD EPYC), summing to 4.3 h.", "r²SCAN single point, 2 runs (130 atoms, 48 k-points, spin-polarised): 8.9 to 20 min each on 32 vCPUs (AMD EPYC).", "PBEsol+U single point, 3 runs (26 atoms, spin-polarised): from 8 s (30 k-points) to 26 s (140 k-points) on 16 vCPUs (AMD EPYC), summing to 43 s.", "PBEsol+U search for the lowest filling of the orbitals (26 atoms, 12 k-points, spin-polarised, light settings): 5.3 min on 4 vCPUs (AMD EPYC).", "PBEsol+U relaxation (26 atoms, 30 k-points, spin-polarised, 6 steps): 15 s on 16 vCPUs (AMD EPYC).", "PBEsol+U single point with band energies, 3 runs (26 atoms, 140 k-points, spin-polarised): from 21 s (bands at 15 k-points) to 54 s (bands at 135 k-points) on 16 vCPUs (AMD EPYC), summing to 1.9 min.", "PBEsol+U DFPT permittivity and Born charges with their ground state (26 atoms, 80 k-points, 160-point k-mesh for the field's response in a reduced basis, spin-polarised): 7.9 min on 32 vCPUs (AMD EPYC).", "phono3py and FourPhonon, phonon Boltzmann transport with three-phonon scattering and randomly sampled four-phonon processes, after a fit of force constants to given forces (13 atoms, 630 three-phonon q-points): 6.2 min on 16 vCPUs (Intel Xeon).", "Together these used 90 vCPU-hours."]}}